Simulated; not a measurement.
{"formula": "CuGeF6", "space_group": "P-1", "property": "lattice thermal conductivity", "of": {"temperature_K": 600}, "method": {"name": "the phonons' Boltzmann equation with three-phonon, four-phonon and isotope scattering but none by spins, and wave-like tunnelling between branches, on forces from r²SCAN", "program": "The DFT code, phono3py 4.13 and FourPhonon 1.3, with our own scripts for the force constants", "known_error": "In our test of r²SCAN near 300 K on 7 crystals with such strongly damped phonons, it was typically a factor of 1.4 from the measured value, and mostly too low. None of those was a metal or a magnet, or held hydrogen."}, "notes": ["The crystal is taken as perfectly ordered, and any mixing of its elements on one kind of site, as in a solid solution, would usually lower the conductivity, and greatly if their masses differ widely.", "The conductivity is a mean over directions, for the perfect lattice as it is at 0 K, whether or not that survives to this temperature.", "The force constants were fitted to the forces in 86 randomly displaced supercells, with Born charges found by perturbation theory with PBEsol+U, on the crystal as relaxed in that, with a U of 7 eV on Cu.", "The forces are those of the antiferromagnetic state that was calculated, at 0 K. Heat that the spins carry is left out, and so is their scattering of phonons. That scattering would lower the lattice's part, above all where the spins are disordered. In our test at 300 K, MnF₂, MnO and MnTe, and NiO and Fe₂O₃ with a U, came out at 0.7 to 1.4 times their measured conductivities, but Cr₂O₃ at 3.4 times.", "The strongest bonds set the cubic forces' share, which says little of a loosely held atom.", "The carriers' medians are weighted by the heat that each mode carries, and that of the free path needn't be the product of the other two. These medians follow whichever modes still carry the heat, so more scattering can raise them.", "The carriers' speed along a direction is only its part that way, and the figures that name no direction are of the mean.", "Branches are counted from the lowest at each wavevector.", "The phonons' mesh has 1,331 wavevectors, and a listed mode's share of the heat is that of all its equivalent wavevectors together. The modes nearest Γ also stand for the longer waves that the mesh misses, so their shares, and those of the lowest frequencies, depend on the mesh. The four-phonon rates are sampled at random, so the lifetime and share of a mode that is scattered mostly that way can be far off.", "Tunnelling between branches is in the conductivity, and is left out of the shares of the heat and of the medians.", "An element's sites are numbered in the order in which the structure lists them.", "The heat capacity and the diffusivity too are the vibrations' alone.", "Wavevectors q are in the reciprocal axes of the conventional cell.", "The remaining notes are on the crystal's structure and ground state.", "r²SCAN can choose the wrong magnetic order, or give one to a crystal that really has none."], "caution": "Some of these results are doubtful; see the notes after them.", "values": {"conductivity_W_per_m_K": 2.7, "conductivity_by_axis_W_per_m_K": {"a": 2.9, "b": 2.2, "c": 3.5}, "principal_conductivities_W_per_m_K": [1.7, 2.9, 3.5], "isotopically_pure_conductivity_W_per_m_K": 2.7, "conductivity_in_100_nm_grains_W_per_m_K": 2.5, "conductivity_by_axis_within_one_100_nm_grain_W_per_m_K": {"a": 2.6, "b": 2.0, "c": 3.2}, "frequency_below_which_heat_is_carried_in_100_nm_grains_cm-1": {"50%": 74, "90%": 393}, "percent_of_heat_by_the_lowest_three_branches_in_100_nm_grains": 72, "lattice_thermal_diffusivity_mm2_per_s": 0.8, "isochoric_heat_capacity_MJ_per_m3_K": 3.34, "heat_carriers": {"median_free_path_nm": 5.6, "median_speed_km_per_s": 2.5, "median_lifetime_ps": 2.0, "percent_of_heat_capacity_that_carries_half_the_heat": 2.4}, "heat_carriers_along_the_best_direction": {"median_speed_km_per_s": 2.2, "median_lifetime_ps": 2.0, "percent_of_heat_capacity_that_carries_half_the_heat": 1.2}, "heat_carriers_along_the_worst_direction": {"median_speed_km_per_s": 1.8, "median_lifetime_ps": 2.2, "percent_of_heat_capacity_that_carries_half_the_heat": 0.97}, "frequency_below_which_heat_is_carried_cm-1": {"50%": 70, "90%": 371}, "percent_of_heat_by_frequency_cm-1": {"0 to 100": 71, "100 to 200": 12, "200 to 300": 5, "300 to 400": 4, "400 to 500": 2, "500 to 600": 3, "over 600": 3}, "percent_of_heat_by_branch": {"1": 29, "2": 28, "3": 18, "4": 2, "5": 2, "6": 1, "7 to 24": 20}, "modes_that_carry_the_most_heat": [{"branch": 3, "at": "q = (0, 0, 1/11)", "equivalent_wavevectors": 2, "frequency_cm-1": 35, "speed_km_per_s": 5.3, "lifetime_ps": 11, "percent_of_heat": 1.6}, {"branch": 3, "at": "q = (0, 1/11, 1/11)", "equivalent_wavevectors": 2, "frequency_cm-1": 30, "speed_km_per_s": 4.9, "lifetime_ps": 8.7, "percent_of_heat": 1.2}, {"branch": 3, "at": "q = (1/11, 0, 0)", "equivalent_wavevectors": 2, "frequency_cm-1": 27, "speed_km_per_s": 3.7, "lifetime_ps": 13, "percent_of_heat": 1.0}, {"branch": 2, "at": "q = (1/11, 0, −1/11)", "equivalent_wavevectors": 2, "frequency_cm-1": 23, "speed_km_per_s": 2.6, "lifetime_ps": 28, "percent_of_heat": 1.0}, {"branch": 2, "at": "q = (1/11, 1/11, 1/11)", "equivalent_wavevectors": 2, "frequency_cm-1": 21, "speed_km_per_s": 2.5, "lifetime_ps": 26, "percent_of_heat": 0.9}, {"branch": 1, "at": "q = (0, 1/11, 0)", "equivalent_wavevectors": 2, "frequency_cm-1": 16, "speed_km_per_s": 2.1, "lifetime_ps": 36, "percent_of_heat": 0.8}, {"branch": 2, "at": "q = (0, 1/11, 0)", "equivalent_wavevectors": 2, "frequency_cm-1": 16, "speed_km_per_s": 2.0, "lifetime_ps": 34, "percent_of_heat": 0.8}, {"branch": 3, "at": "q = (1/11, 1/11, 0)", "equivalent_wavevectors": 2, "frequency_cm-1": 28, "speed_km_per_s": 4.1, "lifetime_ps": 7.7, "percent_of_heat": 0.7}], "heat_capacity_weighted_anharmonic_linewidth_percent_of_frequency": 6.5, "cubic_forces_at_classical_thermal_displacements_percent_of_harmonic": 24, "four_phonon_percent_of_heat_carrying_phonons_scattering": 20, "tunnelling_percent_of_conductivity": 20}, "structure": {"cell": {"a": 4.829, "b": 4.955, "c": 5.164, "alpha": 63.11, "beta": 89.73, "gamma": 61.68}, "sites": [["Cu", "1a", 0, 0, 0], ["Ge", "1f", 0.5, 0, 0.5], ["F", "2i", 0.1356, 0.1262, 0.256], ["F", "2i", 0.2555, 0.1334, 0.7389], ["F", "2i", 0.4169, 0.4373, 0.2783]], "relaxed_in": "r²SCAN", "starting_structure": "a calculated one, made by putting other elements into a structure from the Materials Project or the Crystallography Open Database and relaxing it with the learned potential PET-OMat"}, "ground_state": {"method": "r²SCAN", "program": "dft", "energy_above_hull_meV_per_atom": 0, "magnetic_order": "antiferromagnetic"}, "notes_on_the_results": {"notes": ["The direction of the lowest principal value lies 4° from the normal to a and c.", "The conductivity would be 22% higher without four-phonon scattering, and unchanged in the relaxation-time approximation.", "Our own correction for the longest sound waves, which phono3py's mesh samples poorly, gives 6% of the conductivity.", "The grains' walls are taken to scatter every phonon. The conductivity in grains includes 0.55 W/(m K) of tunnelling, which was calculated again with the walls' scattering added to the modes' widths. The values by axis within one grain include tunnelling.", "Tunnelling isn't calculated again for the mean values without four-phonon scattering and with one isotope of each element, but is held at 0.54 W/(m K).", "By the fitted force constants, the lowest optical mode at Γ is 117 cm⁻¹, with 100% of its kinetic energy on F (42% on F1 and 33% on F2); and the lowest mode of the waves that double the cell, at q = (0, 1/2, 0), is 56 cm⁻¹, moving the atoms mostly along a, with 41% of its kinetic energy on F (16% on F1 and 15% on F2), 31% on Ge and 28% on Cu. A mode can be low because its atoms are heavy, so these shares needn't show which atom is held most loosely.", "At 600 K its phonons are strongly damped. Heat then also shifts their frequencies, which is left out, and can change the value by a third or more.", "A separate calculation of its harmonic spectrum, by frozen waves, found no imaginary mode at its own wavevectors.", "The remaining notes are on the crystal's structure and ground state.", "Without a U, the gap in r²SCAN of a compound with moments on an open d shell can be several times too narrow."]}, "run_times": {"this_property": ["Drawing of randomly displaced supercells: 2 s on 4 vCPUs (AMD EPYC).", "r²SCAN single point, 90 runs (spin-polarised): from 12 s (48 atoms, 2×2×2 k-mesh) to 70 s (80 atoms, 18 k-points) on 16 vCPUs, summing to 41 min.", "PBEsol+U single point, 4 runs (16 atoms, spin-polarised): from 10 s (32 k-points, light settings) to 14 s (60 k-points) on 4 vCPUs (AMD EPYC), summing to 48 s.", "PBEsol+U single point (16 atoms, 224 k-points, spin-polarised): 15 s on 16 vCPUs (AMD EPYC).", "PBEsol+U search for the lowest filling of the orbitals, 2 runs (16 atoms, 18 k-points, spin-polarised, light settings): 5 to 31 s each on 4 vCPUs (AMD EPYC).", "PBEsol+U relaxation (16 atoms, 60 k-points, spin-polarised, 7 steps): 15 s on 16 vCPUs (AMD EPYC).", "PBEsol+U single point with band energies, 3 runs (16 atoms, 224 k-points, spin-polarised): from 16 s (bands at 60 k-points) to 25 s (bands at 177 k-points) on 16 vCPUs (AMD EPYC), summing to 59 s.", "PBEsol+U DFPT permittivity and Born charges with their ground state (16 atoms, 60 k-points, further k-points of its own for the field's response, spin-polarised): 26 s on 16 vCPUs (AMD EPYC).", "phono3py and FourPhonon, phonon Boltzmann transport with three-phonon scattering and randomly sampled four-phonon processes, after a fit of force constants to given forces (8 atoms, 1,331 three-phonon q-points): 8.1 min on 16 vCPUs (Intel Xeon).", "Together these used 14 vCPU-hours."]}}